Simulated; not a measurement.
{"formula": "YAgTe2O8", "space_group": "I-4", "property": "band gap under pressure", "method": {"name": "r²SCAN, from cells of slightly less and more volume with the shape and atoms relaxed, at 0 K", "program": "dft", "known_error": "In our tests of r²SCAN on nine mostly stiff crystals without moments, the gap's dE/d ln V was on average 1.0 eV from the measured one and its dE/dP 7 meV per GPa, though a soft crystal's error per GPa can be many times that."}, "notes": ["The slopes leave out spin–orbit coupling, which can change them.", "The remaining notes are on the crystal's structure and ground state.", "r²SCAN puts Cu's and Ag's filled d levels too high, so such a compound's gap is typically 0.8 to 1.5 eV too narrow, and can close."], "values": {"gap_slope_with_pressure_meV_per_GPa": -22.7, "gap_slope_with_log_volume_eV": 2.22, "least_direct_gap_slope_with_log_volume_eV": 1.99, "hydrostatic_bulk_modulus_GPa": 98.1}, "structure": {"cell": {"a": 5.269, "c": 11.385}, "sites": [["Ag", "2a", 0, 0, 0], ["Y", "2c", 0, 0.5, 0.25], ["Te", "2b", 0, 0, 0.5], ["Te", "2d", 0, 0.5, 0.75], ["O", "8g", 0.1568, 0.2462, 0.4113], ["O", "8g", 0.1779, 0.7422, 0.831]], "relaxed_in": "r²SCAN", "starting_structure": "a calculated one from the Alexandria database"}, "ground_state": {"method": "r²SCAN", "program": "dft", "energy_above_hull_meV_per_atom": 75, "band_gap_eV": 0.9, "band_gap_with_spin_orbit_eV": 0.82, "magnetic_order": "none"}, "notes_on_the_results": {"notes": ["With 2% less and more volume (steps of 0.02 in ln V), and the shape and atoms relaxed, the pressure changes by +2.07 and −1.86 GPa, which is a bulk modulus of 98.1 GPa. Each 1% of volume changes a by 0.25% and c by 0.49%.", "The r²SCAN gap changes by −44 meV when squeezed and by +45 meV when stretched, so dE/d ln V is 2.22 eV and dE/dP is −22.7 meV per GPa.", "The least direct gap changes by −39 meV when squeezed and by +40 meV when stretched, so its dE/d ln V is 1.99 eV and its dE/dP is −20.3 meV per GPa."]}, "run_times": {"this_property": ["r²SCAN relaxation in a fixed cell, 5 runs (12 atoms, 245 k-points): from 10 s (1 step) to 13 s (4 steps) on 16 vCPUs (AMD EPYC), summing to 55 s.", "r²SCAN single point with band energies, 3 runs (12 atoms, 144 k-points, bands at 26 k-points): 14 to 15 s each on 4 vCPUs (AMD EPYC), summing to 44 s.", "Together these used 18 vCPU-minutes."]}}